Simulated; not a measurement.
{"property": "charge levels of a point defect", "host": "bulk hexagonal BN", "formula": "BN", "space_group": "P6_3/mmc", "defect": "C on a site of N", "symbol": "C_N", "method": "The defects' values and the gaps are calculated by DFT, and not measured. The main ones are the hybrid HSE06's, with PBE0's and r²SCAN's beside them where those were obtained. The program is the DFT code, a plane-wave PAW code, at 420 eV, with one mean-value k-point in each supercell. In every functional the cell is held at the measured lattice, and the host's sites and the distances between them are r²SCAN's. At each charge r²SCAN relaxed many starts in the small cell (sites, bonds made or broken, spins and random moves), and the best of those in the main cell. HSE06 then relaxed the best few at the charges that might be stable, with further starts where a carrier might settle on one atom. PBE0, whose gap is wider, relaxed HSE06's lowest states again. Charged cells have Kumagai and Oba's correction (Phys. Rev. B 89, 195205), by our own code, with the static permittivity. Band edges are the perfect crystal's in the same functional, a hybrid's from a coarse mesh plus r²SCAN's change to a fine one, and they aren't shifted to the measured gap. As a check of the size, r²SCAN's lowest structures were relaxed again in the large cell. There is no spin–orbit coupling, dispersion term or vibrational energy. Each run's spin is collinear and fixed. Open shells with no net spin were tried only on dangling bonds in a covalent crystal, or where some moments had turned over by themselves. Holes on separate anions were mostly tried only with parallel spins, so their net spin is undecided.", "known_error": "Against 60 measured levels of pairs, most of them in Si and none a deep one in an oxide, this method's HSE06 missed by 0.09 eV on average and by at most 0.42, so close levels or spins may be in the wrong order, and 14 of the 60 came out metastable or at or beyond a band's edge. Against 18 measured binding energies HSE06 missed by 0.21 eV on average and by at most 0.74, nearly always binding too strongly. Other functionals' values weren't checked against measurements. Levels in wide-gap oxides and nitrides are probably less sure, since they move with the share of exact exchange. The large cell moved about 95% of r²SCAN's levels and bindings by 0.09 eV or less, though it tends to move a layered host's further. Searching 61 defects again, with three times the random moves, found a lower state in HSE06 for 5 of them, by 0.2 to 0.5 eV, and at 7 of 183 stable charges.", "definitions": "Each charge has the lowest sites, shape and spin that were found for it, so a level may join states on unlike sites. Levels are thermodynamic. Stable charges, structures and unlabelled values are HSE06's. A level at or just beyond an edge is of a localised state, and may lie inside the real gap, above all where HSE06's is too narrow. Another functional's values are for the same charges, from its own valence band, and may lie outside its own gap. They're left out where no such state was obtained in it, or its lowest isn't counted. A state isn't counted if a carrier has over 30% of its weight spread on the far half of the atoms, so shallow, hydrogen-like levels are missing, and such a donor or acceptor shows as charged across the gap. Nor is one in which the host breaks down at an extreme charge, by joining its anions with more holes than the parts bring or by further atoms leaving their sites, though most that have a milder charge's shape do count, as do most pairs with v_O at +2. Such states weren't searched in full. A state's energy is its cell's less the perfect cell's, with its electrons exchanged at the valence band's top and no reservoir for its atoms. Its nearest atoms are in Å from its middle. An atom's moment is the spin in its share of the cell, which can be a neighbour's dangling bond's. A small v is a vacancy.", "notes_with_values_in_HSE06_unless_they_name_another_method": [], "band_gap_eV": {"HSE06": 5.55, "PBE0": 6.3, "r2SCAN": 4.79}, "stable_charges_in_HSE06": [1, 0, -1], "charge_transition_levels": [{"transition": "(+1/0)", "above_valence_band_eV": {"HSE06": 0.07, "PBE0": 0.4, "r2SCAN": -0.17, "r2SCAN_in_the_large_cell": -0.15}, "below_conduction_band_in_HSE06_eV": 5.48}, {"transition": "(0/-1)", "above_valence_band_eV": {"HSE06": 2.43, "PBE0": 2.81, "r2SCAN": 1.93, "r2SCAN_in_the_large_cell": 1.98}, "below_conduction_band_in_HSE06_eV": 3.12}], "states": [{"method": "HSE06", "charge": 1, "stable_for_fermi_levels_eV": [0.0, 0.07], "net_spin_μB": 0, "structure": "One C lies on a 3-fold site of N, with 3 B at 1.54 Å.", "energy_eV": {"HSE06": 137.181}, "of_which_Kumagai_Oba_correction_eV": 0.307, "nearest_atoms": ["C 0.00 0.00 0.00", "B -1.33 0.77 -0.01", "B 1.34 0.77 0.00", "B 0.00 -1.54 0.00"]}, {"method": "HSE06", "charge": 0, "stable_for_fermi_levels_eV": [0.07, 2.43], "net_spin_μB": 1, "structure": "One C lies on a 3-fold site of N, with 3 B at 1.51 Å. Its largest moments, in μB, are 0.61 on C.", "energy_eV": {"HSE06": 137.249}, "of_which_Kumagai_Oba_correction_eV": 0, "nearest_atoms": ["C 0.00 0.00 0.00", "B 0.00 -1.51 0.00", "B 1.31 0.76 0.00", "B -1.31 0.76 0.00"]}, {"method": "HSE06", "charge": -1, "stable_for_fermi_levels_eV": [2.43, 5.55], "net_spin_μB": 0, "structure": "One C lies on a 3-fold site of N, with 3 B at 1.46 to 1.47 Å.", "energy_eV": {"HSE06": 139.68}, "of_which_Kumagai_Oba_correction_eV": 0.337, "nearest_atoms": ["C 0.00 0.00 0.00", "B 0.00 -1.46 0.00", "B 1.27 0.73 0.00", "B -1.27 0.73 0.00"]}], "search": {"charges_tried": [-3, -2, -1, 0, 1, 2, 3], "r2SCAN_relaxations_in_the_small_cell": 223, "r2SCAN_relaxations_in_the_main_cell": 8, "HSE06_relaxations": 7}, "host_crystal": {"lattice": "measured (Wyckoff, Crystal Structures, volume 1, 1963), with the atoms relaxed in r²SCAN", "primitive_cell_Å": ["2.5040 0.0000 0.0000", "-1.2520 2.1685 0.0000", "0.0000 0.0000 6.6610"], "atoms_Å": ["B 0.0000 1.4457 1.6652", "B 1.2520 0.7228 4.9958", "N 0.0000 1.4457 4.9958", "N 1.2520 0.7228 1.6652"], "static_permittivity_in_r2SCAN_xx_yy_zz": [6.2, 6.2, 3.1], "supercells": {"small": {"atoms": 96, "nearest_image_Å": 10}, "main": {"atoms": 168, "nearest_image_Å": 12.8, "matrix": [[-2, 3, -1], [-2, 3, 1], [5, 3, -1]], "k_point": [0.23, 0.27, 0.25]}, "large": {"atoms": 344, "nearest_image_Å": 15.9}}}, "run_times": ["search of many r²SCAN relaxations, four at a time, in the small cell, 9 runs (96 atoms): 28 to 661 s each on 16 vCPUs (AMD EPYC, Intel Xeon).", "r²SCAN relaxation, in the main cell, 9 runs: 31 to 170 s each on 8 vCPUs (AMD EPYC).", "HSE06 band edges, in the primitive cell (4 atoms): 6 s on 32 vCPUs (AMD EPYC).", "r²SCAN band edges, in the primitive cell, 2 runs (4 atoms): 7 s each on 32 vCPUs (AMD EPYC).", "HSE06 relaxation, in the main cell, 8 runs: 5 to 12 s each on one H100.", "r²SCAN relaxation, in the large cell, 4 runs: 4 to 6 s each on one H100.", "PBE0 relaxation, in the main cell, 4 runs: 4 to 8 s each on one H100.", "PBE0 band edges, in the primitive cell (4 atoms): 7 s on 32 vCPUs (AMD EPYC)."]}